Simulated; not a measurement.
{"formula": "BiSbTe3", "space_group": "R3m", "property": "point defect", "of": {"defect": "N on Te's site", "site": ["Te", "3a", 0, 0, 0.8181]}, "method": {"name": "HSE06 supercell at one k-point, with the atoms held where r²SCAN+rVV10 left them after a search in PBEsol, and corrected for its size", "program": "VASP 6.6.1, with our DFT code for the band gap and the permittivities, and pydefect 0.10.1 for the correction", "known_error": "Only two deep acceptors' levels were checked, which were 0.06 and 0.13 eV deeper than measured."}, "notes": ["Only the nearest neighbours are listed, so longer bonds may be left out.", "A shallow level's depth isn't the hybrid's own, since the model takes its mass and permittivity from the study in r²SCAN.", "The remaining notes are on the crystal's structure and ground state.", "Without spin–orbit coupling, the gap in r²SCAN+rVV10 of a compound of Pb, Bi or Po can be far wider than the real one, as it is in PbTe and Bi₂Te₃.", "With spin–orbit coupling a gap in r²SCAN+rVV10 is usually too narrow, so it needn't be nearer the real one than the gap without."], "caution": "Some of these results are doubtful; see the notes after them.", "values": {"host_band_gap_eV": 0.64, "stable_charges": [0, -1], "transition_levels": [{"charges": "0/-1", "above_valence_band_eV": 0.0, "below_conduction_band_eV": 0.64, "kind": "shallow acceptor"}]}, "structure": {"cell": {"a": 4.338, "c": 31.251}, "sites": [["Bi", "3a", 0, 0, 0], ["Sb", "3a", 0, 0, 0.2046], ["Te", "3a", 0, 0, 0.3893], ["Te", "3a", 0, 0, 0.6006], ["Te", "3a", 0, 0, 0.8181]], "relaxed_in": "r²SCAN+rVV10", "starting_structure": "a calculated one from the Materials Project"}, "ground_state": {"method": "r²SCAN+rVV10", "program": "our DFT code", "energy_above_hull_meV_per_atom": 2, "magnetic_order": "none"}, "notes_on_the_results": {"notes": ["Charges from +1 to −1 were calculated, in a supercell of 50 atoms whose images lie 11.5 Å apart. There, at one mean-value k-point, away from Γ, VASP relaxed eight defect structures with PBEsol, and then, with r²SCAN+rVV10, the best at each charge that the defect held. A relaxation stops, often at its first step in the second functional, once it is predicted to gain under 4 meV more in the first or 8 meV in the second, and that gain is counted. One that runs out of steps may have up to 50 meV left. The size correction (after Kumagai and Oba) uses a static permittivity of 23 to 150 by axis, from our DFT code's perturbation theory with r²SCAN. That functional gives this crystal a direct gap of only 0.51 eV, so the permittivity is a rough one, from a coarse k-mesh that avoids the points of high symmetry. Of three sites it is on the one that is lowest at a charge of −1, by 0.29 and 0.50 eV in PBEsol. Its other charges were started only there, and on another site its levels may differ.", "VASP then ran HSE06 on two of the defect's structures and on the perfect cell, with the atoms held. Those are the states that were stable in r²SCAN or might become so, and the hybrid hasn't tested any other charge. The valence-band top is the perfect cell's highest level, moved by r²SCAN's step from its k-point to the true top, and the gap of 0.6 eV is HSE06's by our DFT code. Spin–orbit coupling is left out, and may narrow that gap by up to about 1 eV.", "As the Fermi level rises through the gap, the defect's charge goes from 0 to −1. (0/−1) is shallow: no deeper state of its hole was found, and a hydrogen-like model with a calculated band mass of 0.19 free-electron masses binds it by under 0.01 eV. No positive state was found to be stable in the gap.", "Counting from the valence-band top, the study from r²SCAN+rVV10's energies, in the same gap, has (0/−1) shallow, under 0.01 eV from the valence-band top by a hydrogen-like model.", "At a charge of −1, it has 3 Sb at 2.13 to 2.16 Å, where Te had 3 Sb at 3.01 Å, and lies 1.0 Å off the site.", "In HSE06 some of the charge is in a band at a charge of 0, so that state is left out.", "These further numbers aren't settled. A state at a charge of 0 isn't counted, since some of the charge is in a band. If it is counted, then by HSE06's own states, at 0 and −1, (0/−1) lies 0.10 eV inside the valence band. The energy of so spread a hole depends on the cell. At its one k-point, the perfect crystal's highest filled level lies 0.15 eV below the valence-band top, and the hole gains up to 0.08 eV by exchange with itself."]}, "run_times": {"this_property": ["Our DFT code, r²SCAN single point, 2 runs (5 atoms): 9 s (64 k-points) and 10 s (338 k-points) on 4 vCPUs.", "Our DFT code, r²SCAN single point with band energies, 4 runs (5 atoms): from 8 s (144 k-points, bands at 14 k-points) to 15 s (144 k-points, bands at 88 k-points) on 4 vCPUs, summing to 39 s.", "Our DFT code, HSE06 single point with band energies (5 atoms, 100 k-points, bands at 9 k-points): 97 s on 16 vCPUs (AMD EPYC).", "Our DFT code, r²SCAN DFPT permittivity and Born charges with their ground state (5 atoms, 50 k-points): 2.5 min on 4 vCPUs (AMD EPYC).", "Our DFT code, r²SCAN DFPT Γ-point phonons with their ground state (5 atoms, 50 k-points): 6.8 min on 4 vCPUs (Intel Xeon 6975P-C).", "pydefect, finite-size charge corrections, 8 runs: 2 to 3 s each on 4 vCPUs, summing to 22 s.", "Its runs, timed or not, include those on the perfect crystal, and the semilocal search for the defect's structures."]}}